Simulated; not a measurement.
{"formula": "PtZnSi", "space_group": "Pnma", "property": "relaxed structure and formation energy", "method": {"name": "r²SCAN", "program": "our DFT code", "known_error": "On alloys and other crystals with few anions or none in our tests, it missed measured formation enthalpies by 0.05 eV per atom and volumes by 1.5% on average. Its competing phases and elements may have used any of our builds. Put on one zero, their energies agreed within 0.13 meV per atom in nine of ten, but about one magnetic run in fifty ended in another state."}, "notes": ["A learned potential took the relaxation's first steps, and DFT finished it. No distortion of lower symmetry was looked for, except any that an order of spins or orbitals brings, so the crystal may be unstable against one.", "The values with spin–orbit coupling rest on a further run, with no atom moved. All the others leave it out. In our tests on six compounds, our DFT code and VASP differed by 0.01 eV per atom on average in the coupling's effect on the formation energy.", "The hull is built from a list of measured and predicted phases of these elements, in the same method. Most of those were relaxed by a learned potential and then loosely by DFT, which in a few left the potential's cell as it was.", "In our tests the cohesive energies of 22 transition metals missed by 0.4 eV per atom on average, and a compound carries its elements' errors in proportion.", "The states at the Fermi level are averaged over about 0.1 eV.", "The formation energy is relative to fcc Pt, hcp Zn and diamond Si."], "caution": "Some of these results are doubtful; see the notes after them.", "values": {"formation_energy_eV_per_atom": -0.523, "energy_above_hull_meV_per_atom": 0, "cohesive_energy_eV_per_atom": 4.46, "band_gap_eV": 0.0, "states_at_fermi_level_per_eV_per_atom": 0.29, "unenhanced_sommerfeld_coefficient_mJ_per_K2_per_mol_of_atoms": 0.68, "density_g_per_cm3": 10.11, "volume_Å3_per_atom": 15.8, "magnetic_order": "none", "formation_energy_with_spin_orbit_eV_per_atom": -0.512, "band_gap_with_spin_orbit_eV": 0.0, "states_at_fermi_level_with_spin_orbit_per_eV_per_atom": 0.29, "dimensions_of_bonding": 3, "is_polar": false, "nearest_neighbours_Å": {"Pt–Si": 2.39, "Zn–Zn": 2.6}, "neighbours": {"Pt": "4 Si (1 at 2.39, 2 at 2.44 and 1 at 2.46 Å) and 4 Zn (1 at 2.66, 2 at 2.67 and 1 at 2.69 Å)", "Zn": "2 Zn at 2.60 Å, 3 Si (1 at 2.63 and 2 at 2.71 Å) and 4 Pt (1 at 2.66, 2 at 2.67 and 1 at 2.69 Å)", "Si": "4 Pt (1 at 2.39, 2 at 2.44 and 1 at 2.46 Å) and 3 Zn (1 at 2.63 and 2 at 2.71 Å)"}, "shortest_distances_of_other_pairs_Å": {"Pt–Pt": 3.32, "Si–Si": 3.6}, "lowest_mixture_of_other_formulas": [{"formula": "Pt3Zn2Si4", "space_group": "P1", "share_of_atoms": 0.652, "formation_energy_eV_per_atom": -0.51, "structure_is_from": "our own calculations"}, {"formula": "PtZn3", "space_group": "I4/mmm", "share_of_atoms": 0.232, "formation_energy_eV_per_atom": -0.441, "structure_is_from": "the Materials Project"}, {"formula": "Pt4ZnSi3", "space_group": "Pm", "share_of_atoms": 0.116, "formation_energy_eV_per_atom": -0.703, "structure_is_by_analogy": true}], "energy_above_that_mixture_meV_per_atom": -8}, "structure": {"cell": {"a": 8.504, "b": 3.802, "c": 5.863}, "sites": [["Pt", "4c", 0.1088, 0.25, 0.1703], ["Zn", "4c", 0.3958, 0.25, 0.9908], ["Si", "4c", 0.3272, 0.25, 0.4274]], "relaxed_in": "r²SCAN", "before_relaxation": {"source": "a guess, made by putting other elements into another crystal's structure, and relaxing or resizing it with learned potentials", "space_group": "Pnma", "cell": {"a": 8.487, "b": 3.923, "c": 5.599}, "sites": [["Pt", "4c", 0.0965, 0.25, 0.1479], ["Zn", "4c", 0.3992, 0.25, 0.9731], ["Si", "4c", 0.3141, 0.25, 0.4201]]}}, "notes_on_the_results": {"notes": ["Learned potentials relaxed some other structures of this formula and put them higher, and DFT didn't calculate them, so one may still be lower.", "No lower state came from starting with parallel spins."]}, "run_times": {"relaxation_and_ground_state": ["The learned potential PET-MAD, first guess at the structure, which DFT may not use (12 atoms): 16 s on 4 vCPUs (AMD EPYC).", "Our DFT code, r²SCAN single point, 5 runs (12 atoms): from 9 s (168 k-points, light settings) to 25 s (432 k-points) on 4 vCPUs (AMD EPYC), summing to 80 s.", "Our DFT code, r²SCAN relaxation, 2 runs (12 atoms): 11 s (210 k-points, 8 steps) and 21 s (432 k-points, 7 steps) on 16 vCPUs (AMD EPYC).", "Our DFT code, r²SCAN single point with band energies (12 atoms, 240 k-points, bands at 226 k-points): 13 s on 16 vCPUs (AMD EPYC).", "Our DFT code, r²SCAN single point with density of states (12 atoms, 108 k-points, 864-point k-mesh for the density of states): 12 s on 16 vCPUs (AMD EPYC).", "Our DFT code, r²SCAN+SOC single point with density of states (12 atoms, 108 k-points, 864-point k-mesh for the density of states): 33 s on 16 vCPUs (AMD EPYC).", "Together these used 30 vCPU-minutes."]}}